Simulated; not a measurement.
{"formula": "Ta3W", "space_group": "Cmmm", "property": "relaxed structure and formation energy", "method": {"name": "r²SCAN", "program": "dft", "known_error": "On alloys and other crystals with few anions or none in our tests, it missed measured formation enthalpies by 0.05 eV per atom and volumes by 1.5% on average. Its competing phases and elements may have used one too. Put on one zero, their energies agreed within 0.13 meV per atom in nine of ten, but about one magnetic run in fifty ended in another state."}, "notes": ["A learned potential took the relaxation's first steps, and DFT finished it. No distortion of lower symmetry was looked for, except any that an order of spins or orbitals brings, so the crystal may be unstable against one.", "The values with spin–orbit coupling rest on a further run, with no atom moved. All the others leave it out.", "The hull is built from a list of measured and predicted phases of these elements, in the same method. Most of those were relaxed by a learned potential and then loosely by DFT, which in a few left the potential's cell as it was.", "In our tests the cohesive energies of 22 transition metals missed by 0.4 eV per atom on average, and a compound carries its elements' errors in proportion.", "The states at the Fermi level are averaged over about 0.1 eV.", "A label such as Ta1 counts that element's sites, in the structure's order.", "The formation energy is relative to bcc Ta and bcc W."], "structure": {"cell": {"a": 3.248, "b": 4.663, "c": 9.199}, "sites": [["Ta", "2a", 0, 0, 0], ["Ta", "4l", 0, 0.5, 0.2578], ["W", "2d", 0, 0, 0.5]], "relaxed_in": "r²SCAN", "before_relaxation": {"source": "a calculated one from the Alexandria database", "space_group": "Cmmm", "cell": {"a": 3.293, "b": 4.656, "c": 9.221}, "sites": [["Ta", "2a", 0, 0, 0], ["Ta", "4l", 0, 0.5, 0.2573], ["W", "2d", 0, 0, 0.5]]}}, "values": {"formation_energy_eV_per_atom": -0.025, "energy_above_hull_meV_per_atom": 39, "cohesive_energy_eV_per_atom": 7.98, "band_gap_eV": 0.0, "states_at_fermi_level_per_eV_per_atom": 0.98, "unenhanced_sommerfeld_coefficient_mJ_per_K2_per_mol_of_atoms": 2.32, "density_g_per_cm3": 17.32, "volume_Å3_per_atom": 17.42, "magnetic_order": "none", "formation_energy_with_spin_orbit_eV_per_atom": -0.023, "band_gap_with_spin_orbit_eV": 0.0, "states_at_fermi_level_with_spin_orbit_per_eV_per_atom": 1.0, "dimensions_of_bonding": 3, "is_polar": false, "nearest_neighbours_Å": {"Ta–W": 2.76, "Ta–Ta": 2.84}, "neighbours": {"Ta1": "14 Ta (8 at 2.84 to 2.87 and 6 at 3.25 to 3.33 Å)", "Ta2": "4 W (2 at 2.76 and 2 at 3.22 Å) and 10 Ta (6 at 2.84 to 2.87 and 4 at 3.25 to 3.33 Å)", "W": "8 Ta (4 at 2.76 and 4 at 3.22 Å) and 6 W (4 at 2.84 and 2 at 3.25 Å)"}, "lowest_mixture_of_other_formulas": [{"formula": "Ta4W", "space_group": "I4/m", "share_of_atoms": 0.625, "formation_energy_eV_per_atom": -0.052, "structure_is_from": "Alexandria"}, {"formula": "Ta2W", "space_group": "I4/mmm", "share_of_atoms": 0.375, "formation_energy_eV_per_atom": -0.079, "structure_is_from": "Alexandria"}], "energy_above_that_mixture_meV_per_atom": 37}, "notes_on_the_results": {"notes": ["The crystal lies 39 meV per atom above another structure of this formula, one from Alexandria in space group Immm. That structure has a formation energy of −0.064 eV per atom and 17.4 Å³ per atom, and is listed with 4 atoms in its primitive cell. On its own mesh of k-points, that structure's gap is zero in r²SCAN.", "No lower state came from starting with parallel or opposed spins."]}, "run_times": {"relaxation_and_ground_state": ["The learned potential PET-MAD, first guess at the structure, which DFT may not use (4 atoms): 17 s on 4 vCPUs (AMD EPYC).", "r²SCAN single point, 15 runs: from 6 s (4 atoms, 484 k-points, light settings) to 23 s (8 atoms, 288 k-points, spin-polarised, light settings) on 4 vCPUs (AMD EPYC), summing to 2.9 min.", "r²SCAN single point (8 atoms, 288 k-points, spin-polarised, light settings): 15 s on 16 vCPUs (AMD EPYC).", "r²SCAN relaxation (4 atoms, 512 k-points, 6 steps): 16 s on 4 vCPUs (AMD EPYC).", "r²SCAN relaxation (4 atoms, 3,000 k-points, 6 steps): 15 s on 16 vCPUs (AMD EPYC).", "r²SCAN single point with band energies (4 atoms, 648 k-points, bands at 511 k-points): 20 s on 4 vCPUs (AMD EPYC).", "r²SCAN single point with density of states (4 atoms, 2,000 k-points): 35 s on 4 vCPUs (AMD EPYC).", "r²SCAN+SOC single point with density of states (4 atoms, 2,000 k-points): 19 s on 16 vCPUs (AMD EPYC).", "Together these used 30 vCPU-minutes."]}}